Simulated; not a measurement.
{"formula": "CaRuGa", "space_group": "P4/nmm", "property": "Bader charges", "method": {"name": "r²SCAN, with Bader's analysis of the density", "program": "our DFT code", "known_error": "In our tests on over 100 crystals, our DFT code's and VASP's mean charges of an element differed by 0.01 e in the median, and by about 0.3 e at most, in perchlorates, where our DFT code's match a calculation with all the electrons."}, "notes": ["A Bader charge is not an oxidation state: in a salt it's usually smaller, and in an alloy it also counts how the atoms share the space.", "Our own script averages the atoms' charges, and gives any maximum of the density on a bond between two like atoms of a non-metal or metalloid to those atoms.", "Electrons between the atoms, as in an electride, count as an atom's unless the density has a maximum there."], "structure": {"origin_choice": 2, "cell": {"a": 4.498, "c": 6.352}, "sites": [["Ca", "2c", 0.25, 0.25, 0.3115], ["Ru", "2a", 0.75, 0.25, 0], ["Ga", "2c", 0.25, 0.25, 0.8359]], "relaxed_in": "r²SCAN", "starting_structure": "a calculated one from the Open Quantum Materials Database"}, "values": {"mean_charges_e": {"Ca": 1.33, "Ru": -0.94, "Ga": -0.38}, "mean_basin_volumes_Å3": {"Ca": 16.0, "Ru": 23.3, "Ga": 25.0}}, "ground_state": {"method": "r²SCAN", "program": "our DFT code", "energy_above_hull_meV_per_atom": 2, "magnetic_order": "none"}, "run_times": {"this_property": ["Our DFT code, r²SCAN single point with Bader charges (6 atoms, 720 k-points): 18 s on 4 vCPUs (AMD EPYC)."]}}